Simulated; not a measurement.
{"formula": "InPS4", "space_group": "I-4", "property": "point defect", "of": {"defect": "N on S's site"}, "method": {"name": "r²SCAN supercell at one k-point, searched from several starting structures in PBEsol, corrected for its size, and set against HSE06's band edges", "program": "VASP 6.6.1, with our DFT code for the band edges and the permittivity, and pydefect 0.10.1 for the correction", "known_error": "Twenty-four acceptors' levels were 0.26 eV from measured ones on average, and mostly too deep; formation energies were 0.5 eV off for Schottky and Frenkel pairs, nearly all in halides, and a like calculation of neutral oxygen vacancies was 0.8 eV off."}, "notes": ["Charges from +1 to −1 were calculated, in a supercell of 48 atoms whose images lie 11.5 Å apart. There, at one mean-value k-point, away from Γ, VASP relaxed nine defect structures with PBEsol, and then, with r²SCAN, the best at each charge that the defect held. A relaxation stops, often at its first step in the second functional, once it is predicted to gain under 4 meV more in the first or 8 meV in the second, and that gain is counted. One that runs out of steps may have up to 50 meV left. The size correction (after Kumagai and Oba) uses a static permittivity of 7.6 to 10.1 by axis.", "Only the nearest neighbours are listed, so longer bonds may be left out.", "The remaining notes are on the crystal's structure and ground state.", "The gap in r²SCAN is typically 20 to 30% too narrow, by our tests."], "caution": "Some of these results are doubtful; see the notes after them.", "values": {"stable_charges": null, "transition_levels": null, "formation_energy_with_fermi_level_at_valence_band_top_eV": null, "formation_energy_with_fermi_level_in_mid_gap_eV": null}, "structure": {"cell": {"a": 5.757, "c": 9.043}, "sites": [["In", "2a", 0, 0, 0], ["P", "2c", 0, 0.5, 0.25], ["S", "8g", 0.1953, 0.2688, 0.3693]], "relaxed_in": "r²SCAN", "starting_structure": "a measured one from the Crystallography Open Database"}, "ground_state": {"method": "r²SCAN", "program": "our DFT code", "energy_above_hull_meV_per_atom": 0, "magnetic_order": "none"}, "notes_on_the_results": {"notes": ["The band edges are HSE06's, by our DFT code, 3.5 eV apart. Aligned by the mean electrostatic potential, HSE06's valence-band top lies 0.42 eV below r²SCAN's, and its conduction-band bottom 0.18 eV above r²SCAN's, whose gap is 2.89 eV with the supercell's settings. Unless it is said below, a deep level stays put while those edges move, so its depth changes by that edge's shift.", "The defect's levels aren't settled, since at a charge of +1 the whole cell rearranged. Started from the same rearrangement, the perfect supercell gains nothing that matters in PBEsol, so the rearrangement is the defect's own, and reaches too far for this cell.", "The study goes on without counting those runs of the defect, so none of the numbers below is settled. As the Fermi level rises through the gap, the defect's charge goes from 0 to −1. (0/−1) lies 1.04 eV above the valence-band top and 2.46 eV below the conduction-band bottom. A missing state could only deepen the acceptor level.", "At a charge of −1, it has 1 P at 1.57 Å and 1 In at 2.06 Å, where S had 1 P at 2.05 Å and 1 In at 2.50 Å, and lies 0.4 Å off the site. At a charge of 0, with one unpaired electron and 65% of the atoms' spin on one N, it has 1 P at 1.61 Å and 1 In at 2.12 Å, where S had 1 P at 2.05 Å and 1 In at 2.50 Å, and lies 0.7 Å off the site.", "Formation energy, not settled: 2.47 eV with the Fermi level in mid-gap (3.18 eV at the valence-band top and 0.72 eV at the conduction-band bottom), under the conditions of growth that favour the defect most, with chemical potentials, counted from the elements at 0 K, of −1.03 eV for N and −0.09 eV for S, in equilibrium with N₂ gas at 1000 K and 1 bar, solid In₂S₃ from the Materials Project and solid In₄(P₂S₆)₃ from the Materials Project.", "At a charge of 0 the defect can capture an electron from the conduction-band bottom, which frees 2.46 eV. Its luminescence isn't settled, since its levels aren't, so these numbers are only for information. The atoms then move, by 3.6 amu^½ Å in mass-weighted distance, and give 0.76 eV to phonons, so the emission peaks at 1.70 eV. Of that relaxation, 0.14 eV is the correction for the cell's size, mostly for the ions' polarisation beyond it. The motion and its forces are only those within the cell. By the forces that set off that motion, the phonons' mean energy is 51 meV, and so the Huang–Rhys factor is 15. That makes the band 0.46 eV wide at half its height in the cold, and 0.53 eV at 300 K. The two states' parabolas cross 0.95 eV up, which is the classical barrier to capture without light. Any error in HSE06's gap passes into these energies.", "At a charge of +1 at least one starting structure didn't settle, or rearranged the whole cell, and is left out.", "These further numbers aren't settled. Another state at a charge of +1 isn't counted, since the whole cell rearranged. If it is counted, then by r²SCAN's own states, at +1, 0 and −1, (+1/0) lies 0.37 eV above the valence-band top.", "The remaining notes are on the crystal's structure and ground state.", "Learned potentials relaxed some other structures of this formula and put them higher, and DFT didn't calculate them, so one may still be lower."]}, "run_times": {"this_property": ["Our DFT code, r²SCAN single point (6 atoms, 4×4×4 k-mesh): 6 s on 4 vCPUs (AMD EPYC).", "Our DFT code, HSE06 single point with band energies (6 atoms, 4×4×4 k-mesh, bands at 1 k-point): 15 s on 16 vCPUs (AMD EPYC).", "Our DFT code, r²SCAN single point with band energies (6 atoms, 5×5×5 k-mesh, bands at 4 k-points): 7 s on 4 vCPUs (AMD EPYC).", "Our DFT code, r²SCAN DFPT Γ-point phonons, permittivity and Born charges with their ground state (6 atoms, 5×5×5 k-mesh, further k-points of its own for the field's response): 17 s on 16 vCPUs (AMD EPYC).", "pydefect, finite-size charge corrections, 11 runs: 2 s each on 4 vCPUs (AMD EPYC), summing to 22 s.", "Its runs, timed or not, include those on the perfect crystal, and any on an element, but not those behind its hull of competing phases."]}}